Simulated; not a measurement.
{"formula": "Cs2CuAuF8", "space_group": "Immm", "property": "relaxed structure and formation energy", "method": {"name": "r²SCAN+U (U = 3 eV on Cu)", "program": "our DFT code", "known_error": "On oxides, oxysalts and halides of mono- and divalent Cu in our tests, each left out of the fit of its elements' energies, it missed measured formation enthalpies by 0.02 eV per atom on average. Its competing phases and elements may have used any of our builds. Put on one zero, their energies agreed within 0.13 meV per atom in nine of ten, but about one magnetic run in fifty ended in another state."}, "notes": ["A learned potential took the relaxation's first steps, and DFT finished it. No distortion of lower symmetry was looked for, except any that an order of spins or orbitals brings, so the crystal may be unstable against one.", "The values with spin–orbit coupling rest on a further run, with no atom moved. All the others leave it out. In our tests on six compounds, our DFT code and VASP differed by 0.01 eV per atom on average in the coupling's effect on the formation energy.", "The hull is built from a list of measured and predicted phases of these elements, in the same method. Most of those were relaxed by a learned potential and then loosely by DFT, which in a few left the potential's cell as it was.", "The energies of the metals with a U, and of O₂, F₂ and Cl₂, each have a shift that is fitted to measured formation enthalpies.", "A label such as F1 counts that element's sites, in the structure's order.", "The formation energy is relative to bcc Cs, Cu's fitted energy, fcc Au and F₂'s fitted energy.", "Our list of phases has no other structure of this formula, so none was compared.", "r²SCAN+U puts Cu's and Ag's filled d levels too high, so such a compound's gap is typically 1 to 2 eV too narrow, and can close.", "With spin–orbit coupling a gap in r²SCAN+U is usually too narrow, so it needn't be nearer the real one than the gap without."], "values": {"formation_energy_eV_per_atom": -2.042, "energy_above_hull_meV_per_atom": 35, "band_gap_eV": 1.7, "gap_is_direct": false, "least_direct_gap_eV": 1.72, "density_g_per_cm3": 5.26, "volume_Å3_per_atom": 17.85, "magnetic_order": "none", "formation_energy_with_spin_orbit_eV_per_atom": -2.052, "band_gap_with_spin_orbit_eV": 1.43, "least_direct_gap_with_spin_orbit_eV": 1.44, "dimensions_of_bonding": 3, "is_polar": false, "nearest_neighbours_Å": {"Cu–F": 1.76, "Au–F": 1.93, "Cs–F": 3.0}, "neighbours": {"Cs": "12 F at 3.00 to 3.32 Å [distorted CsF₁₂ anticuboctahedron]", "Cu": "4 F at 1.76 Å [CuF₄ square]", "Au": "4 F (2 at 1.93 and 2 at 1.94 Å) [AuF₄ square]", "F1": "1 Au at 1.93 Å and 2 Cs at 3.03 Å", "F2": "1 Au at 1.94 Å and 4 Cs (2 at 3.09 and 2 at 3.32 Å)", "F3": "1 Cu at 1.76 Å and 3 Cs (1 at 3.00 and 2 at 3.29 Å)"}, "shortest_distances_of_other_pairs_Å": {"Cs–Cu": 3.82}, "lowest_mixture_of_other_formulas": [{"formula": "CsAuF4", "space_group": "Immm", "share_of_atoms": 0.417, "formation_energy_eV_per_atom": -1.98, "structure_is_from": "the Materials Project"}, {"formula": "CsCu2F6", "space_group": "I4_1/amd", "share_of_atoms": 0.25, "formation_energy_eV_per_atom": -2.094, "structure_is_from": "the Materials Project"}, {"formula": "Cs2CuF5", "space_group": "P4/mmm", "share_of_atoms": 0.222, "formation_energy_eV_per_atom": -2.408, "structure_is_from": "Alexandria"}, {"formula": "CsAuF6", "space_group": "R-3", "share_of_atoms": 0.111, "formation_energy_eV_per_atom": -1.736, "structure_is_from": "our own calculations"}], "energy_above_that_mixture_meV_per_atom": 35}, "structure": {"cell": {"a": 5.322, "b": 6.442, "c": 12.495}, "sites": [["Cs", "4i", 0, 0, 0.2196], ["Cu", "2b", 0, 0.5, 0.5], ["Au", "2d", 0.5, 0, 0.5], ["F", "4g", 0, 0.2008, 0], ["F", "4j", 0.5, 0, 0.345], ["F", "8l", 0, 0.3093, 0.3993]], "relaxed_in": "r²SCAN+U (U = 3 eV on Cu)", "before_relaxation": {"source": "a calculated one, made by putting other elements into a structure from the Materials Project or the Crystallography Open Database and relaxing it with the learned potential PET-OMat", "space_group": "Immm", "cell": {"a": 5.689, "b": 6.632, "c": 12.529}, "sites": [["Cs", "4i", 0, 0, 0.2229], ["Cu", "2b", 0, 0.5, 0.5], ["Au", "2d", 0.5, 0, 0.5], ["F", "4g", 0, 0.206, 0], ["F", "4j", 0.5, 0, 0.3437], ["F", "8l", 0, 0.3117, 0.3982]]}}, "notes_on_the_results": {"notes": ["No moments survive from a start with parallel spins.", "Occupations of the d shells' natural orbitals, out of 1 for each spin, with U = 3 eV on Cu: Cu, 0.99 × 3, 0.98, 0.54 in both spins.", "The band gap is indirect, from Γ to the zone-boundary point k = (0, 0, 1). The least direct gap lies at the zone-boundary point k = (0.5, 0, 0.5). Here k is in the reciprocal axes of the conventional cell."]}, "run_times": {"relaxation_and_ground_state": ["Our DFT code, r²SCAN+U single point, 3 runs (12 atoms): from 12 s (32 k-points) to 26 s (200 k-points) on 4 vCPUs (Intel Xeon), summing to 59 s.", "Our DFT code, r²SCAN+U relaxation (12 atoms, 48 k-points, 5 steps): 23 s on 4 vCPUs (Intel Xeon).", "Our DFT code, r²SCAN+U single point with band energies (12 atoms, 200 k-points, bands at 63 k-points): 17 s on 16 vCPUs (Intel Xeon).", "Our DFT code, r²SCAN+U single point with band energies (12 atoms, 200 k-points, bands at 17 k-points): 28 s on 4 vCPUs (Intel Xeon).", "Our DFT code, r²SCAN+U+SOC single point with band energies, 2 runs (12 atoms, 32 k-points): 11 s (bands at 10 k-points) and 13 s (with a search for the band edges over many further k-points) on 16 vCPUs (Intel Xeon).", "Together these used 18 vCPU-minutes."]}}